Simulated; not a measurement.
{"material": "Ru(0001) on HfC(001) (rock salt structure)", "family": "metal films on conducting carbides and nitrides", "design": {"metal": "Ru(0001)", "substrate": "HfC(001)"}, "interface": "Ru(0001) on HfC(001) (rock salt structure)", "metal_structure": "hcp", "model": "A clean film on a clean face, at 0 K. It is strained to a common cell with at least six of its atoms to a layer, and never to a smaller one or a multiple of that, even where the two lattices match, so it usually meets the face at many different sites. The work of adhesion is the work to part them, or twice the metal's surface energy if that is less. The contact angle follows from it by the Young–Dupré equation.", "method": "r²SCAN+rVV10 with PAW at 450 eV, in the DFT code. The learned potential PET-MAD searched for the face's reconstruction and the film's placing, and DFT relaxed the lowest that it found, with the ceramic's lower half held and the film's outer layers rigid. There is no dipole correction. Each material's crystal and surface energy, and an insulator's band edges, were calculated once beforehand, and aren't among this design's timed runs.", "check_against_measurements": {"summary": "The work of adhesion was compared with published wetting, mostly read at second hand (Samsonov 1980, Xiao 1996, Nicholas 1998, Frage 2002, and others). Nearly all is of liquid drops, whose works were divided by 0.78, the median ratio of the liquids' measured tensions to the calculated surface energies. Only six pairs on these crystals were scored, too few for a verdict. Changes between Ag, Cu, Co and Ni on TiN were 0.89 J/m² off, against 1.68 for predicting none. The one change of substrate was 2.7 J/m² off, against a single doubtful angle for Co on ZrN, so the least change is supported only for a change of metal. On TiN and TiC, Ag, Cu, Co and Sn came out 0.5 to 1.2 J/m² too high. Pairs that reacted in the laboratory or were disputed were left out, though some are allowed here, such as Co on TiC. The angle was not scored, and the height is unchecked. Those six are all on the rock salt structure. Two that were found later, Cu on Mo₂C and Ag on Ti₂SnC, were missed by 0.1 and 0.2 J/m². The second was calculated to wet fully, so its value is just twice silver's surface energy. The other structures are unchecked, as are films of Sb, Bi and compounds.", "properties": {"work of adhesion": {"bar": "missed, with an error in a change of 1.30 J/m² where at most 0.45 was allowed, on 4 independent changes where 8 were needed", "least_change_taken_as_resolved": "1.5 J/m²"}}}, "work_of_adhesion_J_per_m2": 3.48, "work_to_part_J_per_m2": 3.48, "work_to_part_before_sides_relax_J_per_m2": 4.23, "work_to_part_by_PET_MAD_J_per_m2": 2.66, "contact_angle_degrees": 86, "metal_surface_energy_J_per_m2": 3.24, "ceramic_surface_energy_mean_of_both_faces_J_per_m2": 2.18, "first_layer_above_highest_ceramic_atom_angstrom": 2.1, "first_layer_to_nearest_ceramic_atom": {"Ru–C": {"least_angstrom": 2.05, "mean_angstrom": 2.57}, "Ru–Hf": {"least_angstrom": 2.61, "mean_angstrom": 2.77}}, "area_angstrom2": 85.8, "film_principal_strains": [-0.0083, -0.0185], "angle_as_laid_between_film_shortest_in_plane_bond_and_face_shortest_repeat_degrees": 15.3, "k_mesh": [6, 2, 1], "structure_relaxed_by_PET_MAD": {"cell_angstrom": [[3.274, 3.274, 0.0], [-13.096, 13.096, 0.0], [0.0, 0.0, 26.72]], "elements": ["C", "C", "C", "C", "C", "C", "C", "C", "Hf", "Hf", "Hf", "Hf", "Hf", "Hf", "Hf", "Hf", "C", "C", "C", "C", "C", "C", "C", "C", "Hf", "Hf", "Hf", "Hf", "Hf", "Hf", "Hf", "Hf", "C", "C", "C", "C", "C", "C", "C", "C", "Hf", "Hf", "Hf", "Hf", "Hf", "Hf", "Hf", "Hf", "C", "C", "C", "C", "C", "C", "C", "C", "Hf", "Hf", "Hf", "Hf", "Hf", "Hf", "Hf", "Hf", "Ru", "Ru", "Ru", "Ru", "Ru", "Ru", "Ru", "Ru", "Ru", "Ru", "Ru", "Ru", "Ru", "Ru", "Ru", "Ru", "Ru", "Ru", "Ru", "Ru", "Ru", "Ru", "Ru", "Ru", "Ru", "Ru", "Ru", "Ru", "Ru", "Ru", "Ru", "Ru", "Ru", "Ru", "Ru", "Ru", "Ru", "Ru", "Ru", "Ru", "Ru", "Ru", "Ru", "Ru", "Ru", "Ru", "Ru", "Ru", "Ru", "Ru", "Ru", "Ru", "Ru", "Ru", "Ru", "Ru"], "positions_angstrom": [[-8.185, 11.459, 5.5], [-8.185, 14.733, 5.5], [-4.911, 8.185, 5.5], [-4.911, 11.459, 5.5], [-1.637, 4.911, 5.5], [-1.637, 8.185, 5.5], [-11.459, 14.733, 5.5], [1.637, 4.911, 5.5], [-9.822, 9.822, 5.581], [-9.822, 13.096, 5.581], [-6.548, 6.548, 5.581], [-6.548, 9.822, 5.581], [-3.274, 3.274, 5.581], [-3.274, 6.548, 5.581], [-0.0, 0.0, 5.581], [0.0, 3.274, 5.581], [-9.822, 9.822, 7.819], [-9.822, 13.096, 7.819], [-6.548, 6.548, 7.819], [-6.548, 9.822, 7.819], [-3.274, 3.274, 7.819], [-3.274, 6.548, 7.819], [0.0, 0.0, 7.819], [-0.0, 3.274, 7.819], [-8.185, 11.459, 7.819], [-8.185, 14.733, 7.819], [-4.911, 8.185, 7.819], [-4.911, 11.459, 7.819], [-1.637, 4.911, 7.819], [-1.637, 8.185, 7.819], [1.637, 1.637, 7.819], [1.637, 4.911, 7.819], [-8.194, 11.466, 10.117], [-11.455, 11.453, 10.147], [-4.912, 8.184, 10.151], [-8.172, 8.171, 10.106], [-1.63, 4.902, 10.118], [-4.925, 4.925, 10.106], [1.638, 1.636, 10.106], [-1.642, 1.64, 10.145], [-9.823, 9.826, 10.129], [-9.822, 13.1, 10.13], [-6.547, 6.551, 10.11], [-6.539, 9.817, 10.123], [-3.272, 3.275, 10.13], [-3.28, 6.56, 10.123], [0.002, 0.002, 10.129], [0.003, 3.276, 10.132], [-6.521, 13.063, 12.417], [-9.828, 13.095, 12.566], [-3.276, 9.821, 12.669], [-6.558, 9.829, 12.394], [-0.034, 6.576, 12.419], [-3.27, 6.541, 12.394], [3.271, 3.272, 12.389], [0.001, 3.264, 12.55], [-8.159, 11.442, 12.347], [-11.451, 11.466, 12.406], [-4.904, 8.196, 12.419], [-8.185, 8.196, 12.335], [-1.656, 4.938, 12.349], [-4.904, 4.915, 12.335], [-11.456, 14.738, 12.346], [-1.631, 1.644, 12.403], [-6.238, 12.734, 14.523], [-3.465, 13.241, 14.476], [-8.026, 14.474, 15.045], [-5.464, 15.206, 14.93], [-9.85, 16.355, 14.446], [-7.222, 16.966, 14.732], [-11.734, 18.181, 15.042], [-9.243, 18.99, 14.722], [-13.472, 19.966, 14.522], [-11.005, 20.751, 14.941], [-15.547, 22.007, 14.826], [-12.96, 22.739, 14.473], [-17.293, 23.753, 14.828], [-14.793, 24.504, 15.061], [-6.459, 14.066, 16.977], [-3.897, 14.794, 16.845], [-8.383, 16.029, 16.932], [-5.83, 16.676, 17.011], [-10.181, 17.827, 16.929], [-7.657, 18.554, 16.812], [-12.143, 19.747, 16.98], [-9.532, 20.38, 17.011], [-13.963, 21.577, 16.803], [-11.415, 22.315, 16.853], [-15.872, 23.433, 17.016], [-13.221, 24.128, 16.948], [-4.632, 12.246, 16.799], [-15.178, 26.083, 16.947], [-6.107, 12.618, 19.092], [-3.534, 13.319, 19.092], [-7.978, 14.489, 19.092], [-5.405, 15.19, 19.092], [-9.848, 16.36, 19.092], [-7.276, 17.061, 19.092], [-11.719, 18.23, 19.092], [-9.147, 18.932, 19.092], [-13.59, 20.101, 19.092], [-11.018, 20.803, 19.092], [-15.461, 21.972, 19.092], [-12.889, 22.674, 19.092], [-17.332, 23.843, 19.092], [-14.76, 24.545, 19.092], [-6.496, 14.099, 21.22], [-3.924, 14.8, 21.22], [-8.367, 15.97, 21.22], [-5.795, 16.671, 21.22], [-10.238, 17.841, 21.22], [-7.666, 18.542, 21.22], [-12.109, 19.712, 21.22], [-9.537, 20.413, 21.22], [-13.98, 21.582, 21.22], [-11.408, 22.284, 21.22], [-15.851, 23.453, 21.22], [-13.278, 24.155, 21.22], [-4.626, 12.228, 21.22], [-15.149, 26.026, 21.22]]}, "structure_relaxed_by_DFT": {"cell_angstrom": [[3.274, 3.274, 0.0], [-13.096, 13.096, 0.0], [0.0, 0.0, 26.72]], "elements": ["C", "C", "C", "C", "C", "C", "C", "C", "Hf", "Hf", "Hf", "Hf", "Hf", "Hf", "Hf", "Hf", "C", "C", "C", "C", "C", "C", "C", "C", "Hf", "Hf", "Hf", "Hf", "Hf", "Hf", "Hf", "Hf", "C", "C", "C", "C", "C", "C", "C", "C", "Hf", "Hf", "Hf", "Hf", "Hf", "Hf", "Hf", "Hf", "C", "C", "C", "C", "C", "C", "C", "C", "Hf", "Hf", "Hf", "Hf", "Hf", "Hf", "Hf", "Hf", "Ru", "Ru", "Ru", "Ru", "Ru", "Ru", "Ru", "Ru", "Ru", "Ru", "Ru", "Ru", "Ru", "Ru", "Ru", "Ru", "Ru", "Ru", "Ru", "Ru", "Ru", "Ru", "Ru", "Ru", "Ru", "Ru", "Ru", "Ru", "Ru", "Ru", "Ru", "Ru", "Ru", "Ru", "Ru", "Ru", "Ru", "Ru", "Ru", "Ru", "Ru", "Ru", "Ru", "Ru", "Ru", "Ru", "Ru", "Ru", "Ru", "Ru", "Ru", "Ru", "Ru", "Ru", "Ru", "Ru"], "positions_angstrom": [[-8.185, 11.459, 5.5], [-8.185, 14.733, 5.5], [-4.911, 8.185, 5.5], [-4.911, 11.459, 5.5], [-1.637, 4.911, 5.5], [-1.637, 8.185, 5.5], [-11.459, 14.733, 5.5], [1.637, 4.911, 5.5], [-9.822, 9.822, 5.581], [-9.822, 13.096, 5.581], [-6.548, 6.548, 5.581], [-6.548, 9.822, 5.581], [-3.274, 3.274, 5.581], [-3.274, 6.548, 5.581], [0.0, 0.0, 5.581], [0.0, 3.274, 5.581], [-9.822, 9.822, 7.819], [-9.822, 13.096, 7.819], [-6.548, 6.548, 7.819], [-6.548, 9.822, 7.819], [-3.274, 3.274, 7.819], [-3.274, 6.548, 7.819], [0.0, 0.0, 7.819], [0.0, 3.274, 7.819], [-8.185, 11.459, 7.819], [-8.185, 14.733, 7.819], [-4.911, 8.185, 7.819], [-4.911, 11.459, 7.819], [-1.637, 4.911, 7.819], [-1.637, 8.185, 7.819], [1.637, 1.637, 7.819], [1.637, 4.911, 7.819], [-8.194, 11.465, 10.108], [-11.457, 11.454, 10.129], [-4.912, 8.185, 10.136], [-8.173, 8.17, 10.1], [-1.632, 4.902, 10.11], [-4.926, 4.923, 10.1], [1.636, 1.634, 10.099], [-1.642, 1.638, 10.128], [-9.826, 9.822, 10.124], [-9.826, 13.094, 10.118], [-6.55, 6.546, 10.102], [-6.54, 9.812, 10.122], [-3.275, 3.271, 10.124], [-3.284, 6.556, 10.122], [-0.001, -0.003, 10.125], [-0.002, 3.27, 10.12], [-6.527, 13.06, 12.424], [-9.832, 13.093, 12.54], [-3.278, 9.82, 12.644], [-6.564, 9.824, 12.41], [-0.036, 6.569, 12.427], [-3.274, 6.533, 12.41], [3.265, 3.264, 12.412], [0.001, 3.258, 12.525], [-8.165, 11.434, 12.35], [-11.454, 11.453, 12.397], [-4.908, 8.19, 12.419], [-8.195, 8.191, 12.349], [-1.662, 4.93, 12.352], [-4.907, 4.903, 12.349], [-11.463, 14.728, 12.354], [-1.641, 1.639, 12.393], [-6.196, 12.745, 14.536], [-3.449, 13.275, 14.491], [-8.004, 14.517, 15.012], [-5.441, 15.235, 14.913], [-9.82, 16.385, 14.458], [-7.202, 17.008, 14.711], [-11.694, 18.209, 15.009], [-9.207, 19.016, 14.694], [-13.464, 20.014, 14.54], [-10.983, 20.778, 14.926], [-15.516, 22.033, 14.811], [-12.929, 22.757, 14.485], [-17.27, 23.786, 14.814], [-14.761, 24.54, 15.024], [-6.446, 14.107, 16.957], [-3.872, 14.818, 16.864], [-8.354, 16.04, 16.947], [-5.78, 16.713, 16.994], [-10.17, 17.857, 16.945], [-7.636, 18.577, 16.859], [-12.103, 19.763, 16.961], [-9.496, 20.429, 16.992], [-13.935, 21.599, 16.846], [-11.392, 22.34, 16.874], [-15.825, 23.48, 16.999], [-13.214, 24.162, 16.947], [-4.612, 12.274, 16.842], [-15.145, 26.091, 16.945], [-6.08, 12.647, 19.059], [-3.507, 13.348, 19.059], [-7.95, 14.518, 19.059], [-5.378, 15.219, 19.059], [-9.821, 16.389, 19.059], [-7.249, 17.09, 19.059], [-11.692, 18.26, 19.059], [-9.12, 18.961, 19.059], [-13.563, 20.13, 19.059], [-10.991, 20.832, 19.059], [-15.434, 22.001, 19.059], [-12.862, 22.703, 19.059], [-17.305, 23.872, 19.059], [-14.732, 24.574, 19.059], [-6.469, 14.128, 21.186], [-3.897, 14.83, 21.186], [-8.34, 15.999, 21.186], [-5.768, 16.7, 21.186], [-10.211, 17.87, 21.186], [-7.639, 18.571, 21.186], [-12.082, 19.741, 21.186], [-9.51, 20.442, 21.186], [-13.953, 21.612, 21.186], [-11.38, 22.313, 21.186], [-15.824, 23.482, 21.186], [-13.251, 24.184, 21.186], [-4.598, 12.257, 21.186], [-15.122, 26.055, 21.186]]}, "notes_on_the_results": {"warnings": ["The ceramic's highest atom, from which the height is taken, is one C that stands 0.20 Å higher than the top of the bare face. It needn't have risen alone."]}, "run_times": ["search of a film's placings with PET-MAD (120 atoms): 86 s on 16 vCPUs (Intel Xeon).", "r²SCAN+rVV10 relaxation of a slab, 5 runs (56 to 120 atoms): 80 to 2,204 s each on 16 vCPUs (AMD EPYC, Intel Xeon)."]}